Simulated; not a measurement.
{"step": "Sc(Me-amd)Cp2* → Sc(Me-amd)(Cp)* + (Cp)*", "covered_by": "Al*, 31 in the cell, or 15.3 a nm²", "abbreviations": {"Me-amd": "N,N'-dimethylacetamidinate, C4H9N2", "Cp": "cyclopentadienyl, C5H5"}, "face": "Al₃Sc(111)", "about": "Part of a network of reactions for the thermal atomic layer deposition of Al3Sc on itself. The slab was cut from the crystal at rev-vdW-DF2's lattice (a = 4.094 Å), and is 7.3 Å thick, with its lowest 50% of atoms held and Al and Sc outermost. In rev-vdW-DF2 it had the lowest surface energy of 9 endings of 5 low-index faces that aren't polar, each in its smallest cell, at chemical potentials midway between those of the film's equilibria with its two neighbouring solids. In rev-vdW-DF2's tests of this slab with Cl, CO and an adatom, a finer k-mesh than the energies' moved an energy of adsorption by up to 0.03 eV (2.3%), a wider cell (where the site was the same) by 0.04 eV (2.8%), and more held layers by 0.11 eV (7.6%), where the percentages are of those energies' mean size.", "method": "Plane-wave PAW DFT in our DFT code. rev-vdW-DF2 made the structures and vibrations, from starts that learned potentials proposed, and r²SCAN+rVV10, optB88-vdW and RPBE are single points on those structures. optB88-vdW is close kin to rev-vdW-DF2, so their agreement shows little. RPBE has no dispersion, so it binds large fragments too weakly, to the slab and to each other. A star marks what is adsorbed. Energies are electronic, with no zero-point energy unless they say so. PET-MAD ran with D3 dispersion. The slab is Al84Sc28, with its lowest 56 atoms held, in a cell of 2.03 nm² by 32.5 Å, with a dipole correction. Its k-mesh is 2×2 shifted for structures and 2×2 shifted for energies, which are extrapolated from a Gaussian smearing of 0.2 eV. Each energy had a search for lower electronic states. rev-vdW-DF2's also tested for a magnet, and the other methods have spin only where it found one. In a bond or a structure the slab's atoms are marked (s) and the layer's (l), and z is from the slab's highest atom under the layer alone. Atoms count as bonded within 1.22 times the sum of their covalent radii plus 0.1 Å, and hollows of different stacking aren't told apart. Wavenumbers are with the slab held still, so by the reduced mass the stretch of a bond to one of its atoms is too low, by up to about half where that atom is much the lighter. The layer is held still too, so the stretch of a heavy atom's bond to one of its light atoms can be several times too low. The layer serves as the surface. Its atoms stay near their places in the lowest arrangement found in which all touch the slab, and none of the slab's moves by over about 1.8 Å. Each energy is taken against that layer alone. Whatever the equation names is added to the whole layer. Whether such a layer would form, or last at a process's temperature, isn't tested here. Each reactant and product is at its lowest found, in a cell of its own with the whole layer. But Sc(Me-amd)Cp2* was sought by landing the free molecule, so a lower form may lie behind a barrier. A path may pass through such a form, and the values still count from the given one.", "the_layer_alone_in_rev-vdW-DF2": {"copies_by_their_bonds": {"Al to 2 Al and 1 Sc": 12, "Al to 2 Al": 6, "Al to 1 Al": 6, "Al to 1 Al and 1 Sc": 6, "Al to 1 Sc": 1}, "contacts_of_bonding_length_between_copies": {"Al–Al": 93}}, "search": "The learned potential PET-MAD began 64 scans, and refined the lowest. DFT tried 4 of its lowest paths, and a lower one may exist. Moves between sites are taken to be faster than the step.", "known_errors": ["Against 15 barriers of small molecules on Ru, Rh, Ir and NiAl, derived from measurements (three are those of functionals that match molecular beams, one of them RPBE), the mean absolute error was 0.41 eV (46% of the mean size) in rev-vdW-DF2, 0.50 (55%) in r²SCAN+rVV10, 0.35 (39%) in optB88-vdW and 0.16 (18%) in RPBE. On average rev-vdW-DF2 put the 7 from the gas 0.56 eV (77%) too low, the 5 splittings on the surface 0.29 eV (31%) too low and the 3 recombinations 0.28 eV (22%) too high. In rev-vdW-DF2, 29 differences between them of over 0.2 eV (0.87 on average) were 58% off, and 86% had the right sign. So rev-vdW-DF2 missed our pass mark (0.2 eV and 25%, with differences under 50% off and 85% right in sign). RPBE met it. Trends between faces are barely tested. No measured case had a halogen, a precursor or a large ligand, or was on Mo or a silicide.", "In all 26 whole reactions that were checked against tabulated enthalpies (of metal halides, carbonyls and RuO₄), all four methods put the way from the gaseous precursor to the film too far uphill, by a mean 1.6 to 1.9 eV a molecule (47% to 57% of the mean size). Their spread doesn't show this error, and how it's shared among the steps is unknown.", "That check is of clean faces. Among spectators only two values were checked, water's binding among O on Ru and CO's barrier to burning among O on Rh (with 0.44 of a layer, against the measured 0.5), and the mean absolute error was 0.18 eV (20% of the mean size) in rev-vdW-DF2, 0.33 (37%) in r²SCAN+rVV10, 0.18 (21%) in optB88-vdW and 0.27 (30%) in RPBE. These are too few for a pass.", "A lower arrangement may exist. A fragment that is no step's reactant has seldom had such a start.", "Of 161 random states and tops on covered faces, a search twice as long from another seed found one lower by over 0.1 eV for 29 (18%), by 1.12 eV at most, and only a higher one for 25. It found one for 1 of the 2 that had none.", "In 14 random cases with no spin in the narrower cells, VASP's r²SCAN+rVV10 gave the saddles' heights over their two ends within 0.008 eV of this program's on average (1.0% of their mean size), and 0.04 eV at worst."], "outcome": "On the lowest proposed path DFT couldn't converge this step's saddle, so the barrier is only an estimate, which may be too high or too low. The top is no stationary point: DFT relaxed it with its reacting coordinates held where PET-MAD's path was highest, and with springs on any other bond within the adsorbate that was about to part. Its distances from the slab were held too, as a first relaxation slid away from that point or was otherwise unsound. ", "in_rev-vdW-DF2": {"apart": {"Sc(Me-amd)Cp2*": "C to 1 Al"}, "at_the_top": {"bonds_to_the_slab_Å": {"N12–Al(l)": [2.04], "C27–Al(l)": [2.18], "C29–Al(l)": [2.29], "C35–Al(l)": [2.46]}, "own_bonds_Å": {"Sc1–N6": 2.19, "C2–N6": 1.45, "Sc1–C7": 2.68, "N6–C7": 1.31, "C7–C8": 1.5, "Sc1–N12": 2.32, "C7–N12": 1.4, "N12–C13": 1.48, "Sc1–C17": 2.46, "Sc1–C19": 2.46, "C17–C19": 1.42, "Sc1–C21": 2.46, "C19–C21": 1.42, "Sc1–C23": 2.43, "C21–C23": 1.42, "Sc1–C25": 2.44, "C17–C25": 1.42, "C23–C25": 1.42, "Sc1–C27": 2.43, "Sc1–C29": 2.49, "C27–C29": 1.45, "C29–C31": 1.42, "C31–C33": 1.41, "C27–C35": 1.43, "C33–C35": 1.41}, "bader_charge_e": -0.54, "bader_charges_e": {"Sc1": 1.73, "C2": 0.34, "N6": -1.23, "C7": 0.94, "C8": -0.01, "N12": -1.36, "C13": 0.29, "C17": -0.14, "C19": -0.17, "C21": -0.13, "C23": -0.17, "C25": -0.15, "C27": -0.46, "C29": -0.36, "C31": -0.09, "C33": -0.09, "C35": -0.15}, "work_function_eV": {"the_layer_alone": 4.22, "with_it": 3.13}, "wavenumbers_cm-1": "51i 15i 4 15 38 44 64 67 73 85 98 99 107 128 146 155 197 219 228 253 270 282 295 303 322 336 369 382 517 522 549 581 602 606 608 748 753 770 776 780 786 809 817 829 832 835 858 875 878 885 937 978 986 1004 1004 1005 1009 1049 1050 1052 1057 1076 1091 1102 1105 1121 1127 1135 1238 1248 1269 1323 1333 1341 1354 1360 1388 1397 1403 1414 1415 1421 1425 1426 1433 1437 1441 1446 1548 2886 2915 2917 2930 2949 2973 2981 2997 3004 3027 3040 3112 3119 3121 3128 3133 3142 3155 3158"}}, "notes": ["On the clean face's lowest proposed path DFT found no saddle, as it only falls towards the products, so there is no top to compare.", "Sc(Me-amd)Cp2* is taken as it lands from the gas, with no full bond from its Sc to the slab. A form with one may be much lower, and may be the one in which it lands on another face.", "In RPBE the reactant lies above the free molecule at this structure, so barriers and rates from that state mean little there."], "doubts": ["Some of these results are doubtful; see the notes after them."], "notes_on_the_results": {"doubts": ["Sc(Me-amd)Cp2* moves distant atoms of the slab or the layer by up to 0.84 Å, so its energy may include a change of the face itself.", "The top moves distant atoms of the slab or the layer by up to 0.87 Å, so its energy may include a change of the face itself."]}, "run_times": ["a search for a fragment's layers with the learned potential PET-MAD (147 atoms): 6,110 s on 16 vCPUs (AMD EPYC).", "anneals by molecular dynamics, and relaxations with a learned potential, and not DFT, 2 runs (143 to 144 atoms): 109 to 143 s each on one shared H100.", "relaxations with a learned potential, and not DFT, 2 runs (143 to 144 atoms): 2 s each on one shared H100.", "rev-vdW-DF2 relaxation of a slab in our DFT code, 8 runs (143 to 144 atoms): 79 to 552 s each on 16 vCPUs (AMD EPYC, Intel Xeon).", "rev-vdW-DF2 single point on a slab in our DFT code, with a search for lower electronic states, 4 runs (143 to 179 atoms): 164 to 381 s each on 16 vCPUs (AMD EPYC, Intel Xeon).", "a search for a fragment's poses with the learned potential PET-MAD (179 atoms): 3,033 s on 16 vCPUs (AMD EPYC).", "a search for a step's saddles with the learned potential PET-MAD (179 atoms): 10,832 s on 16 vCPUs (Intel Xeon).", "rev-vdW-DF2 search for a saddle and its ends in our DFT code, with the learned potential PET-MAD choosing the steps (179 atoms): 4,427 s on 16 vCPUs (AMD EPYC).", "r²SCAN+rVV10 single point on a slab in our DFT code, with a search for lower electronic states, 2 runs (143 to 179 atoms): 171 to 578 s each on 16 vCPUs (AMD EPYC, Intel Xeon).", "optB88-vdW single point on a slab in our DFT code, with a search for lower electronic states, 2 runs (143 to 179 atoms): 115 to 134 s each on 16 vCPUs (AMD EPYC, Intel Xeon).", "RPBE single point on a slab in our DFT code, with a search for lower electronic states, 2 runs (143 to 179 atoms): 57 to 96 s each on 16 vCPUs (AMD EPYC, Intel Xeon).", "rev-vdW-DF2 relaxation of a held top in our DFT code, with the learned potential PET-MAD choosing the steps (179 atoms): 322 s on 16 vCPUs (Intel Xeon).", "rev-vdW-DF2 force constants of an adsorbate by finite differences in our DFT code, 6 runs (179 atoms): 1,178 to 4,540 s each on 16 vCPUs (AMD EPYC, Intel Xeon)."]}